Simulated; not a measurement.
{"formula": "La4ZnAl2", "space_group": "R-3m", "property": "optical response and colour of a metal", "method": {"name": "r²SCAN", "program": "dft", "known_error": "In our tests on 21 metals, its reflectance near 633 nm missed the measured one by 4 percentage points in the median, but by 19 to 28 in copper, TiN and AuAl₂, and in an earlier test by 38 in VN."}, "notes": ["The spectrum is that of independent particles, without local fields or spin–orbit coupling. The free electrons' damping isn't calculated, but taken as 0.1 eV. The transitions between bands are smeared by 0.1 eV, and their lifetimes, which would smooth peaks and dips, are left out.", "A reflectance is a flat surface's at normal incidence, and the colour is that of its mirror reflection in daylight. They and ε are means over polarisations. The film is free-standing and has that mean ε, and the sunlight is AM1.5G. The sphere is far smaller than the wavelength, and a value for a range is a mean over photon energy. The dip is the lowest clear local minimum from 390 to 750 nm, and its place is only rough.", "r²SCAN misplaces the f levels of La, so the transitions from or to them are unreliable.", "The lowest plasmon is taken as the first energy at which ε₁ rises through zero with an ε₂ under 2, or under 5 if that zero is sharp. The strongest peak of energy loss can lie far higher. Over 8 eV ε₁ often grazes zero, so the plasmon can be many eV wide, and another zero could have counted. Its energy hasn't been tested against measurement."], "values": {"unscreened_plasma_energy_of_free_electrons_eV": 2.56, "least_unscreened_plasma_energy_over_polarisations_eV": 2.49, "polarisation_of_plasmon_and_onset": "none, as they are those of the mean ε", "lowest_plasmon_eV": 11.59, "interband_onset_eV": null, "reflectance_percent": {"450 nm": 62, "550 nm": 54, "633 nm": 56, "650 nm": 57}, "permittivity_at_633_nm": {"ε1": -3.0, "ε2": 19}, "dip_in_reflectance": {"wavelength_nm": 530, "reflectance_percent": 53}, "interband_ε2": {"0.5 eV": 57, "0.75 eV": 37, "1 eV": 35, "1.25 eV": 37, "1.5 eV": 27, "2 eV": 19, "3 eV": 12, "5 eV": 3.9}, "plasmonic_quality_−ε1/ε2_at_633_nm": 0.15, "colour_CIELAB": {"L*": 79, "a*": 4, "b*": -5, "C*": 6}, "sunlight_absorbed_by_an_opaque_piece_percent": 40, "daylight_through_a_10_nm_film_percent": 24, "width_of_hyperbolic_range_eV": 0.0, "absorption_of_a_small_sphere_in_water_um2_per_um3": {"400 to 700 nm": 16, "700 to 1350 nm": 4.7}, "mean_interband_ε2_from_800_to_2500_nm": 37}, "structure": {"cell": {"a": 5.341, "c": 25.889}, "sites": [["La", "6c", 0, 0, 0.1267], ["La", "6c", 0, 0, 0.3779], ["Zn", "3a", 0, 0, 0], ["Al", "6c", 0, 0, 0.2517]], "relaxed_in": "r²SCAN", "starting_structure": "a calculated one from the Alexandria database"}, "ground_state": {"method": "r²SCAN", "program": "dft", "energy_above_hull_meV_per_atom": 101, "magnetic_order": "none"}, "notes_on_the_results": {"notes": ["The free electrons' plasma energy is 2.56 eV (2.6 across c and 2.5 along c). The mean ε₁ first rises through zero at 0.64 eV, but with an ε₂ of 42 that is too damped to count as a plasmon. The lowest zero that is sharp, or has little loss, is the plasmon at 11.59 eV.", "Up to 8 eV, the mean ε₂ of the transitions between bands has a local peak of 5.1 at 5.4 eV. It is already over 1 at 0.3 eV, the lowest energy that is looked at, so no onset is given. A clear window, in which it stays under 1 just above the plasmon, is looked for only where the plasmon lies under 5 eV.", "At 633 nm, depending on the polarisation, it reflects 56% across c and 58% along c, a contrast of 2 points.", "Between 0.5 and 5 eV, a small sphere of it in water absorbs with its most prominent peak at 4.86 eV, where its cross-section for each volume is 122 μm² per μm³ and ε is −2.6 + 3.8i for the polarisation that absorbs most. The sphere's plasmon needs ε₁ near −3.5 and a small ε₂.", "From 0.57 eV to 0.74 eV, ε₁ is negative for one polarisation and positive for another. But to count as hyperbolic it has to be larger in size than ε₂ in both, and no such range is 0.05 eV wide. Within that stretch it comes nearest at 0.69 eV, where ε is 7.9 + 44i across c and −6.7 + 31i along c."]}, "run_times": {"this_property": ["r²SCAN single point with independent-particle optics (7 atoms, 256 k-points, 139 bands, k·p interpolation between the k-points): 90 s on 4 vCPUs (Intel Xeon)."]}}